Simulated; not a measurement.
{"formula": "FeAsO4", "space_group": "I-4", "property": "effective masses", "method": {"name": "r²SCAN+U without spin–orbit coupling or phonons, as the bare bands' conductivity masses, averaged over each edge's carriers at 300 K", "program": "The DFT code and BoltzTraP2 26.3.1"}, "notes": ["A carrier's mass is the harmonic mean over directions.", "The distance to the next band is the least at one k-point, among the states within 0.1 eV of the edge.", "The moments are held in their order, which a real crystal may have lost at 300 K. Another order, even of nearly the same energy, can halve or double a heavy mass.", "Values are capped at 50 mₑ. A heavier mass is only rough, and the interpolation's noise can make it far too light.", "These masses can depend strongly on the U, and with the same U two codes differed by a quarter in one of our tests. Real carriers in such a crystal may hop as small polarons, which are left out.", "The remaining notes are on the crystal's structure and ground state.", "In our tests on oxides, the gap in r²SCAN with a U missed measured ones by 0.5 eV on average, and was about as often too wide as too narrow.", "r²SCAN+U can choose the wrong magnetic order, or give one to a crystal that really has none."], "caution": "Some of these results are doubtful; see the notes after them.", "structure": {"cell": {"a": 5.233, "c": 7.803}, "sites": [["Fe", "2a", 0, 0, 0], ["As", "2c", 0, 0.5, 0.25], ["O", "8g", 0.1341, 0.2696, 0.1294]], "relaxed_in": "r²SCAN+U (U = 2.5 eV on Fe)", "starting_structure": "a calculated one from the Alexandria database"}, "values": {"electron_mass_mₑ": 8.3, "electron_masses_by_direction_mₑ": {"in the ab plane": 6.3, "along c": 25}, "electron_density_of_states_mass_mₑ": 6.1, "effective_density_of_conduction_states_at_300_K_per_cm3": 3.8e+20, "distance_to_the_next_conduction_band_of_its_spin_eV": 0.11, "hole_mass_mₑ": 23, "hole_masses_by_direction_mₑ": {"in the ab plane": 16, "along c": "over 50"}, "hole_density_of_states_mass_mₑ": 16, "effective_density_of_valence_states_at_300_K_per_cm3": 1.5e+21, "distance_to_the_next_valence_band_of_its_spin_eV": 0.04}, "ground_state": {"method": "r²SCAN+U", "program": "dft", "energy_above_hull_meV_per_atom": 46, "magnetic_order": "antiferromagnetic"}, "notes_on_the_results": {"notes": ["Holes: 15.6 mₑ in the ab plane and 220 along c, with a harmonic mean of 22.6. Their density-of-states mass, with all bands and valleys, is 15.6 mₑ. At the edge's own wavevector, the next band of its spin lies 0.32 eV lower. Among the states within 0.1 eV of the edge, that vertical distance falls to about 0.04 eV.", "The magnetic cell is twice as large as the crystal's primitive cell. That folds the bands, so the next band can be the same one, brought from another wavevector.", "The remaining notes are on the crystal's structure and ground state.", "The crystal lies 46 meV per atom above another structure of this formula, one from our own calculations in space group Pbcn.", "Another structure of this formula, a measured one (COD 1544550) in space group P2_1/c, lies 44 meV per atom below the crystal."], "on_the_method": {"known_error": "We have no test on magnets or on bands as narrow as its electrons' and holes', whose masses depend strongly on the functional and the U, and whose real carriers often hop as small polarons."}}, "run_times": {"this_property": ["r²SCAN+U single point with band energies, 4 runs (12 atoms, 200 k-points, spin-polarised): from 11 s (bands at 46 k-points) to 41 s (bands at 320 k-points) on 16 vCPUs (AMD EPYC), summing to 1.9 min.", "BoltzTraP2, band interpolation and Boltzmann transport (12 atoms, 16 bands, 166 irreducible k-points): 6 s on 4 vCPUs (AMD EPYC).", "Together these used 31 vCPU-minutes."]}}